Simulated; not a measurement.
{"formula": "Si", "space_group": "P6_3/mmc", "property": "band gap", "method": {"name": "HSE06, without phonons or spin–orbit coupling, but for the values that name the coupling", "program": "dft"}, "caution": "The crystal's structure or ground state is in some doubt; see the notes after the results.", "structure": {"cell": {"a": 3.832, "c": 6.341}, "sites": [["Si", "4f", "1/3", "2/3", 0.0631]], "relaxed_in": "r²SCAN", "starting_structure": "a calculated one from the Materials Project"}, "values": {"band_gap_eV": 0.97, "gap_type": "indirect", "valence_top_at": "Γ", "conduction_bottom_at": "M", "least_direct_gap_eV": 1.69, "least_direct_gap_at": "Γ", "band_gap_with_spin_orbit_eV": 0.95}, "measured": ["Measured: band gap 1.2 eV (4-layer polytype, optical transmission).", "Measured on Si (diamond, Fd-3m): smallest direct gap 3.3 eV (300 K).", "Measured on Si (diamond, Fd-3m): smallest direct gap 3.35 eV (0 K, at zone centre).", "Measured on Si (diamond, Fd-3m): smallest direct gap 3.45 eV (single crystal, onset of direct transitions)."], "ground_state": {"method": "r²SCAN", "program": "dft", "energy_above_hull_meV_per_atom": 13, "band_gap_eV": 0.61, "magnetic_order": "none"}, "notes_on_the_results": {"notes": ["The gap with spin–orbit coupling is HSE06's, less the 0.02 eV that the coupling takes from the gap in r²SCAN on this structure.", "The remaining notes are on the crystal's structure and ground state.", "Another structure of this formula, a measured one (COD 4104917) in space group Fd-3m, lies 13 meV per atom below the crystal."], "on_the_method": {"known_error": "In our tests on 27 semiconductors to which it gave under 1 eV, HSE06 missed the measured gap by 0.2 eV on average."}}, "run_times": {"this_property": ["HSE06 single point with band energies (4 atoms, 245 k-points, bands at 2 k-points): 9 s on 16 vCPUs (AMD EPYC).", "r²SCAN+SOC single point with band energies (4 atoms, 245 k-points, with a search for the band edges): 8 s on 16 vCPUs (AMD EPYC).", "Together these used 4.5 vCPU-minutes.", "Of these, the runs added for a study of the band edges with spin–orbit coupling used 2.1 vCPU-minutes."]}}